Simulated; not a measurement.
{"formula": "Y2RuZn6", "space_group": "P-3m1", "property": "relaxed structure and formation energy", "method": {"name": "r²SCAN", "program": "dft", "known_error": "On alloys and other crystals with few anions or none in our tests, it missed measured formation enthalpies by 0.05 eV per atom and volumes by 1.5% on average. Its competing phases and elements may have used any of our builds. Put on one zero, their energies agreed within 0.13 meV per atom in nine of ten, but about one magnetic run in fifty ended in another state."}, "notes": ["A learned potential took the relaxation's first steps, and DFT finished it. No distortion of lower symmetry was looked for, except any that an order of spins or orbitals brings, so the crystal may be unstable against one.", "The hull is built from a list of measured and predicted phases of these elements, in the same method. Most of those were relaxed by a learned potential and then loosely by DFT, which in a few left the potential's cell as it was.", "In our tests the cohesive energies of 22 transition metals missed by 0.4 eV per atom on average, and a compound carries its elements' errors in proportion.", "The states at the Fermi level are averaged over about 0.1 eV.", "The formation energy is relative to hcp Y (ferromagnetic in r²SCAN, unlike the real metal; the moments lower that metal by about 40 meV per Y atom), hcp Ru and hcp Zn.", "Our list of phases has no other structure of this formula, so none was compared."], "values": {"formation_energy_eV_per_atom": -0.35, "energy_above_hull_meV_per_atom": 29, "cohesive_energy_eV_per_atom": 2.95, "band_gap_eV": 0.0, "states_at_fermi_level_per_eV_per_atom": 0.54, "unenhanced_sommerfeld_coefficient_mJ_per_K2_per_mol_of_atoms": 1.26, "density_g_per_cm3": 7.12, "volume_Å3_per_atom": 17.39, "magnetic_order": "none", "dimensions_of_bonding": 3, "is_polar": false, "nearest_neighbours_Å": {"Ru–Zn": 2.56, "Y–Zn": 3.0}, "neighbours": {"Y": "12 Zn (6 at 3.00, 3 at 3.14 and 3 at 3.36 Å), 3 Ru at 3.35 Å and 3 Y at 3.65 Å", "Ru": "6 Zn at 2.56 Å and 6 Y at 3.35 Å [icosahedron]", "Zn": "1 Ru at 2.56 Å, 6 Zn (2 at 2.58, 2 at 2.64 and 2 at 2.97 Å) and 4 Y (2 at 3.00, 1 at 3.14 and 1 at 3.36 Å)"}, "lowest_mixture_of_other_formulas": [{"formula": "Y2RuZn4", "space_group": "P4/nmm", "share_of_atoms": 0.467, "formation_energy_eV_per_atom": -0.427, "structure_is_by_analogy": true}, {"formula": "YZn5", "space_group": "P6/mmm", "share_of_atoms": 0.267, "formation_energy_eV_per_atom": -0.345, "structure_is_from": "the Materials Project"}, {"formula": "YRuZn4", "space_group": "F-43m", "share_of_atoms": 0.267, "formation_energy_eV_per_atom": -0.33, "structure_is_from": "Alexandria"}], "energy_above_that_mixture_meV_per_atom": 29}, "structure": {"cell": {"a": 5.616, "c": 5.729}, "sites": [["Y", "2d", "1/3", "2/3", 0.1471], ["Ru", "1a", 0, 0, 0], ["Zn", "6i", 0.1765, 0.8235, 0.6686]], "relaxed_in": "r²SCAN", "before_relaxation": {"source": "a calculated one from the Alexandria database", "space_group": "P-3m1", "cell": {"a": 5.658, "c": 5.817}, "sites": [["Y", "2d", "1/3", "2/3", 0.1436], ["Ru", "1a", 0, 0, 0], ["Zn", "6i", 0.1762, 0.8238, 0.6698]]}}, "notes_on_the_results": {"notes": ["No lower state came from starting with parallel spins."]}, "run_times": {"relaxation_and_ground_state": ["The learned potential PET-MAD, first guess at the structure, which DFT may not use (9 atoms): 13 s on 4 vCPUs (AMD EPYC).", "r²SCAN single point, 5 runs (9 atoms): from 8 s (288 k-points, light settings) to 18 s (675 k-points) on 4 vCPUs (AMD EPYC), summing to 69 s.", "r²SCAN relaxation (9 atoms, 336 k-points, 5 steps): 8 s on 16 vCPUs (AMD EPYC).", "r²SCAN single point with band energies (9 atoms, 336 k-points, bands at 162 k-points): 9 s on 16 vCPUs (AMD EPYC).", "Together these used 10 vCPU-minutes."]}}